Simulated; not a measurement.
{"formula": "LiTiS2", "space_group": "R-3m", "property": "electric field gradients and quadrupole couplings", "method": {"name": "r²SCAN", "program": "dft", "known_error": "In our tests on 74 crystals, none a known magnet or with a U, 83 quadrupole couplings lay typically 10% from the measured ones, but small ones can be far off, and in four salts with nearly degenerate d orbitals Fe's Mössbauer splittings were mostly 1.6 to 3 times too large."}, "notes": ["The gradients are for atoms at rest. Vzz is the tensor's principal value of largest size. A coupling is the size of eQVzz/h, for the isotope's tabulated quadrupole moment Q (Stone, IAEA, INDC(NDS)-0833, 2021).", "The gradients are those of the magnetic state, whose order, uneven filling of the orbitals or slight distortion can give a site a gradient or an asymmetry that the structure's symmetry forbids. Where it makes a site's atoms differ, the largest is given. An NQR line leaves out the hyperfine field of that order, which would split it.", "The remaining notes are on the crystal's structure and ground state.", "A real form can lie above another if it is made at high pressure or temperature. DFT can also misrank two forms, as r²SCAN puts rutile above anatase, and hcp Co above bcc.", "Without a U, r²SCAN can turn an insulating sulfide or selenide with moments into a metal, as r²SCAN did GaV₄S₈ in our tests, though most such metals had no gap in HSE06 either.", "r²SCAN can give a metal moments that are too large, or that the real one lacks, and can choose the wrong order."], "caution": "Some of these results are doubtful; see the notes after them.", "structure": {"cell": {"a": 3.516, "c": 18.205}, "sites": [["Li", "3a", 0, 0, 0], ["Ti", "3b", 0, 0, 0.5], ["S", "6c", 0, 0, 0.2452]], "relaxed_in": "r²SCAN", "starting_structure": "a calculated one from the Materials Project"}, "values": {"sites": {"Li": {"Vzz_1e21_V_per_m2": 0.0}, "Ti": {"Vzz_1e21_V_per_m2": -1.22, "asymmetry": 0.0, "Vzz_axis": "along c", "isotope": "49Ti", "quadrupole_coupling_size_MHz": 7.28, "highest_NQR_line_MHz": 1.56}, "S": {"Vzz_1e21_V_per_m2": -0.5, "asymmetry": 0.0, "isotope": "33S", "quadrupole_coupling_size_MHz": 0.843, "highest_NQR_line_MHz": 0.421}}}, "ground_state": {"method": "r²SCAN", "program": "dft", "energy_above_hull_meV_per_atom": 7, "magnetic_order": "antiferromagnetic"}, "notes_on_the_results": {"notes": ["At Li, Vzz is under 0.005 in size, and is counted as zero.", "At S, a coarser mesh of k-points may change the gradient by up to a quarter, or by 0.04 × 10²¹ V/m² where it is small.", "The remaining notes are on the crystal's structure and ground state.", "The crystal lies 7 meV per atom above another structure of this formula, a measured one (COD 1529788) in space group P-3m1."]}, "run_times": {"this_property": ["r²SCAN single point with electric field gradients, 2 runs (8 atoms, spin-polarised): 20 s (1,600 k-points) and 33 s (3,456 k-points) on 16 vCPUs (AMD EPYC)."]}}